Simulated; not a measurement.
{"formula": "Zr3RuO", "space_group": "Cmcm", "property": "surface energy and work function", "of": {"face": "(0 1 0)", "termination": "half a plane of O, with Zr at 0.65 Å beneath it as cut"}, "method": {"name": "r²SCAN on a slab", "program": "dft", "known_error": "In our r²SCAN tests, work functions were 0.2 eV too low on average and up to 0.7 (37 faces of 16 crystals), and five elements' mean surface energies within 21% of measurement; compounds' are untested."}, "notes": ["The surface stress is rough: in our test on one face of a metal, it went from 0.8 to 1.9 N/m with the mesh and the thickness.", "The cut leaves half of one plane on each side, and a face that ends in a whole plane can have very different values.", "The cut breaks 34.0 Zr–Zr (3.23 to 3.28 Å) and 20.4 Zr–O (2.32 Å) bonds per nm², for the two new faces together.", "The slab is bare and stoichiometric. A learned potential (PET-OMat) chose its cut and starting positions, from which r²SCAN relaxed it. A reconstruction may have been missed, and no other thickness was tried."], "values": {"surface_energy_J_per_m2": 1.43, "work_function_eV": 3.68, "tensile_surface_stress_averaged_over_directions_N_per_m": -1.0, "outer_atoms_move_out_from_slab_middle_A": {"O": -0.24}}, "structure": {"cell": {"a": 3.296, "b": 11.431, "c": 8.915}, "sites": [["Zr", "4c", 0, 0.0573, 0.25], ["Zr", "8f", 0, 0.3645, 0.0596], ["Ru", "4c", 0, 0.7464, 0.25], ["O", "4a", 0, 0, 0]], "relaxed_in": "r²SCAN", "starting_structure": "a calculated one from the Open Quantum Materials Database", "slab": {"atoms": 30, "thickness_A": 17.1, "surface_cell": {"a": 3.3, "b": 8.91, "gamma": 90.0}}}, "ground_state": {"method": "r²SCAN", "program": "dft", "energy_above_hull_meV_per_atom": 50, "magnetic_order": "none"}, "notes_on_the_results": {"notes": ["Another cut of this face gives 1.51 J/m², as the mean of its two sides."]}, "run_times": {"this_property": ["The learned potential PET-OMat, first guess at the structure, which DFT may not use (10 atoms): 12 s on 4 vCPUs (AMD EPYC).", "The learned potential PET-OMat, screening and relaxations of candidate slabs, 3 runs (at most 112 atoms): from 48 s (1 face) to 3.2 min (13 faces) on 16 vCPUs, summing to 5.1 min.", "r²SCAN relaxation in a fixed cell, 2 runs (30 atoms, 55 k-points, cell with vacuum, 7 steps): 5.2 to 7.4 min each on 4 vCPUs (Intel Xeon).", "r²SCAN single point, 4 runs: from 91 s (10 atoms, 1,428 k-points) to 7.2 min (30 atoms, 119 k-points, cell with vacuum) on 4 vCPUs (Intel Xeon), summing to 16 min.", "r²SCAN relaxation in a fixed cell, 4 runs (cell with vacuum): from 60 s (40 atoms, 42 k-points, 7 steps) to 3.6 min (60 atoms, 24 k-points, 7 steps) on 16 vCPUs, summing to 10 min.", "r²SCAN single point, 7 runs: from 60 s (40 atoms, 90 k-points, cell with vacuum) to 3.4 min (60 atoms, 51 k-points, cell with vacuum) on 16 vCPUs, summing to 11 min.", "Together these used 9.0 vCPU-hours.", "These runs were for 6 cuts of its faces together."]}}